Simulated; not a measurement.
{"formula": "Y3RhPd2Sn3", "space_group": "P-62m", "property": "Mössbauer parameters", "of": {"nucleus": "119Sn"}, "method": {"name": "r²SCAN", "program": "dft", "known_error": "In our tests its isomer shifts missed 27 measured ones by 0.12 mm/s on average, and its splittings were typically a quarter off, and too large for tin(II)."}, "notes": ["The parameters are for atoms at rest. Velocities are for the γ ray of 23.87 keV. The splitting has the sign of eQVzz, for the excited level's tabulated quadrupole moment Q of −132 mb (Stone, IAEA, INDC(NDS)-0833, 2021).", "The isomer shift is against CaSnO₃ or SnO₂, from the density at the nucleus by a straight line that is fitted to the measured shifts of 27 sites. How well it ranks similar crystals hasn't been tested.", "Spin–orbit coupling is left out, which can move the gradients at and beside Sn. In our tests it moved some heavy elements' by next to nothing, and Bi's in Bi₂Se₃ by over half."], "values": {"sites": {"Sn": {"isomer_shift_mm_per_s": 1.67, "quadrupole_splitting_mm_per_s": 0.4, "Vzz_1e21_V_per_m2": -4.85, "asymmetry": 0.07, "Vzz_axis": "at right angles to c"}}}, "structure": {"cell": {"a": 7.63, "c": 3.819}, "sites": [["Y", "3f", 0.4016, 0, 0], ["Rh", "1a", 0, 0, 0], ["Pd", "2d", "1/3", "2/3", 0.5], ["Sn", "3g", 0.7407, 0, 0.5]], "relaxed_in": "r²SCAN", "starting_structure": "a calculated one from the Open Quantum Materials Database"}, "ground_state": {"method": "r²SCAN", "program": "dft", "energy_above_hull_meV_per_atom": 0, "magnetic_order": "none"}, "notes_on_the_results": {"notes": ["At Sn, a coarser mesh of k-points changes the quadrupole splitting by 0.05 mm/s.", "By Löwdin's projections, Sn's valence shell holds 1.34 s and 2.99 p electrons, of which the p orbital along the axis of Vzz holds 1.07 electrons, and the two across it 0.96 each on average. These counts move charge from anions to cations, so they compare only between sites with like neighbours, and to about 0.03 electron. In our tests an imbalance of under 0.2 electron followed the gradient poorly. In a few test crystals an s electron was worth about +3.6 mm/s of shift, and a p electron −0.4."]}, "run_times": {"this_property": ["r²SCAN single point with electric field gradients (9 atoms, 2,541 k-points): 22 s on 16 vCPUs (AMD EPYC).", "r²SCAN single point with electric field gradients (9 atoms, 1,377 k-points): 47 s on 4 vCPUs (AMD EPYC).", "r²SCAN single point (9 atoms, 637 k-points): 37 s on 4 vCPUs (AMD EPYC).", "Together these used 11 vCPU-minutes."]}}